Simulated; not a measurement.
{"formula": "CsKAgSb", "space_group": "P2_1/m", "property": "effective masses", "method": {"name": "r²SCAN+rVV10 without spin–orbit coupling or phonons, as the bare bands' conductivity masses, averaged over each edge's carriers at 300 K", "program": "The DFT code and BoltzTraP2 26.3.1", "known_error": "We have no test on bands as narrow as its holes', whose masses depend strongly on the functional, and whose real carriers often hop as small polarons, while in our tests the electrons' masses of 12 semiconductors were 8% off HSE06's."}, "notes": ["A carrier's mass is the harmonic mean over directions.", "The distance to the next band is the least at one k-point, among the states within 0.1 eV of the edge.", "Spin–orbit coupling on its heavy atoms can change the masses markedly.", "Coordinates of k are in the reciprocal axes of the conventional cell.", "The remaining notes are on the crystal's structure and ground state.", "The gap in r²SCAN+rVV10 is typically 20 to 30% too narrow, by our tests."], "values": {"electron_mass_mₑ": 0.39, "electron_masses_by_direction_mₑ": {"along b": 0.2, "along a": 0.56, "normal to the ab plane": 1.2}, "electron_density_of_states_mass_mₑ": 0.48, "effective_density_of_conduction_states_at_300_K_per_cm3": 8.4e+18, "conduction_bottom_at": "Γ", "distance_to_the_next_conduction_band_eV": 0.61, "hole_mass_mₑ": 3.2, "hole_masses_by_direction_mₑ": {"at 13° from a": 2.2, "along b": 3.4, "at 13° from the normal to the ab plane": 4.9}, "hole_density_of_states_mass_mₑ": 5.0, "effective_density_of_valence_states_at_300_K_per_cm3": 2.8e+20, "valence_top_at": "zone-boundary point k = (0, 0, 0.5)", "distance_to_the_next_valence_band_eV": 0.27}, "structure": {"cell": {"a": 6.382, "b": 6.328, "c": 7.607, "beta": 106.64}, "sites": [["Cs", "2e", 0.4355, 0.25, 0.8273], ["K", "2e", 0.7953, 0.25, 0.5104], ["Ag", "2a", 0, 0, 0], ["Sb", "2e", 0.2151, 0.25, 0.279]], "relaxed_in": "r²SCAN+rVV10", "starting_structure": "a calculated one from the Open Quantum Materials Database"}, "ground_state": {"method": "r²SCAN+rVV10", "program": "dft", "energy_above_hull_meV_per_atom": 0, "magnetic_order": "none"}, "run_times": {"this_property": ["r²SCAN+rVV10 single point with band energies, 6 runs (8 atoms, 30 k-points): from 8 s (bands at 289 k-points) to 27 s (bands at 320 k-points) on 16 vCPUs, summing to 86 s.", "r²SCAN+rVV10 single point with band energies (8 atoms, 30 k-points, bands at 1 k-point): 10 s on 4 vCPUs (AMD EPYC).", "BoltzTraP2, band interpolation and Boltzmann transport (8 atoms, 5 bands, 695 irreducible k-points): 27 s on 4 vCPUs (AMD EPYC).", "Together these used 25 vCPU-minutes."]}}